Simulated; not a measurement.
{"formula": "Hf3Al3C5", "space_group": "P6_3/mmc", "property": "dilute substitutional solute", "of": {"solute": "Si"}, "method": {"name": "r²SCAN supercell, relaxed in a fixed cell and corrected for its strain", "program": "dft", "known_error": "In pure non-magnetic metals, plain r²SCAN missed 22 measured heats of solution by 0.13 eV on average and up to 0.5, 32 changes of volume by 0.6 Å³ and up to 3.8, with transition metals' the worst, and 18 bindings with a vacancy by 0.07 eV and up to 0.2, and all three heats at saturation were 0.3 to 0.7 eV too high; no compound was checked."}, "notes": ["One atom of Si took the place of one of Al or C or Hf in a supercell of 154 atoms that repeats every 8.8 Å, and the atoms were relaxed in the fixed cell. Each of seven unlike sites was calculated.", "An element's sites are numbered in the order in which the structure lists them.", "The values leave out spin–orbit coupling."], "structure": {"cell": {"a": 3.319, "c": 27.392}, "sites": [["Hf", "2a", 0, 0, 0], ["Hf", "4f", "1/3", "2/3", 0.5944], ["Al", "2b", 0, 0, 0.25], ["Al", "4f", "1/3", "2/3", 0.1765], ["C", "2c", "1/3", "2/3", 0.25], ["C", "4e", 0, 0, 0.151], ["C", "4f", "1/3", "2/3", 0.0497]], "relaxed_in": "r²SCAN", "starting_structure": "a calculated one from the Materials Project"}, "values": {"replaces": "Al", "site": ["Al", "2b", 0, 0, 0.25], "heat_of_solution_from_its_element_eV": 0.21, "chemical_potential_of_the_replaced_atom_for_that_heat_from_its_element_eV": -0.42, "heat_of_solution_at_saturation_eV": 0.63, "change_of_volume_Å3_per_solute_atom": -2.2}, "ground_state": {"method": "r²SCAN", "program": "dft", "energy_above_hull_meV_per_atom": 0, "magnetic_order": "none"}, "notes_on_the_results": {"notes": ["Its heat of solution on Al1 is 0.21 eV, counted from Si (space group Fd-3m). That is for the growth of the host that favours the solute most, with a chemical potential, counted from the element at 0 K, of −0.42 eV for Al, in equilibrium with elemental C and solid Hf₄Al₃C₆ (structure by analogy). The heat would be 0.46 eV on Al2, 1.98 eV on C2, 2.40 eV on Hf2, 2.64 eV on C3, 3.82 eV on Hf1 and 4.71 eV on C1, in the growth that favours each. So those differences needn't be site preferences. The Si prefers the site of Al1 to that of Hf2 by 2.23 eV where the host is grown poorest in Al, the site of Al1 to that of C2 by 1.39 eV where it is poorest in C, and the site of Al1 to that of Hf2 by 2.15 eV where it is poorest in Hf. At saturation the heat on Al1 is 0.63 eV, with chemical potentials, counted from the elements at 0 K, of −0.06 eV for Si and −0.07 eV for Al, in equilibrium with solid Hf₄Al₃C₆ (structure by analogy), solid SiC from the Materials Project and solid HfSi from the Materials Project. That heat depends on how stable solid Hf₄Al₃C₆ really is, for which only a predicted structure was used. The higher the heat at saturation, the less dissolves.", "With the Si on Al1, relaxing moves the nearest atoms: 3 C by 0.11 Å inwards. The Si ends 0.40 Å off the site, and as nearest neighbours has 4 C at 1.85 to 2.07 Å. By the cell's stress and the host's bulk modulus, each atom of Si would shrink the crystal by 2.2 Å³, or 18% of a mean atom's volume. This state has no moments, and no run started with one on the solute.", "On Al2 the Si would change the volume by −2.0 Å³, and has 4 C at 1.92 Å. On C2 it would change the volume by +13.7 Å³, and has 4 Al at 2.32 to 2.45 Å and 3 Hf at 2.59 Å. On Hf2 it would change the volume by −1.1 Å³, ends 0.63 Å off the site, and has 3 C at 1.89 Å. On C3 it would change the volume by +12.5 Å³, and has 6 Hf at 2.47 Å.", "No site between the atoms was calculated. Each cell was relaxed again after the Si had been pushed 0.3 Å off its place, so that no symmetry could hold it. That lowered the cell's energy by 0.22 eV for the lone Si on Al1, 0.11 eV for the lone Si on Hf1 and 0.40 eV for the lone Si on C1, and the results above are for those forms. A lower form may still have been missed. Zero-point motion and the entropy of vibrations are left out."]}, "run_times": {"this_property": ["Choice of a supercell, 2 runs: 2 s each on 16 vCPUs (AMD EPYC).", "r²SCAN single point (22 atoms, 1,029 k-points): 1.8 min on 16 vCPUs (AMD EPYC).", "r²SCAN single point, 14 runs: from 2.0 min (22 atoms, 1,029 k-points) to 11 min (154 atoms, 147 k-points) on 16 vCPUs, summing to 98 min.", "r²SCAN single point, 6 runs (154 atoms, 147 k-points): 9.9 to 23 min each on 32 vCPUs, summing to 1.7 h.", "r²SCAN relaxation in a fixed cell, 24 runs (154 atoms, 9 k-points): from 57 s (4 steps) to 8.8 min (13 steps) on 16 vCPUs (AMD EPYC), summing to 64 min.", "Together these used 98 vCPU-hours.", "Its runs, timed or not, include those on the perfect crystal, but not any shared ones behind its elements' energies and its competing phases."]}}